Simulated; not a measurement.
{"formula": "LaY2MgC", "space_group": "P4/mmm", "property": "Bader charges", "method": {"name": "r²SCAN, with Bader's analysis of the density", "program": "our DFT code", "known_error": "In our tests on over 100 crystals, our DFT code's and VASP's mean charges of an element differed by 0.01 e in the median, and by about 0.3 e at most, in perchlorates, where our DFT code's match a calculation with all the electrons."}, "notes": ["A Bader charge is not an oxidation state: in a salt it's usually smaller, and in an alloy it also counts how the atoms share the space.", "Our own script averages the atoms' charges, and gives any maximum of the density on a bond between two like atoms of a non-metal or metalloid to those atoms.", "Electrons between the atoms, as in an electride, count as an atom's unless the density has a maximum there."], "caution": "The crystal's structure or ground state is in some doubt; see the notes after the results.", "structure": {"cell": {"a": 4.977, "c": 5.361}, "sites": [["La", "1a", 0, 0, 0], ["Y", "2e", 0, 0.5, 0.5], ["Mg", "1c", 0.5, 0.5, 0], ["C", "1b", 0, 0, 0.5]], "relaxed_in": "r²SCAN", "starting_structure": "a calculated one from the Alexandria database"}, "values": {"mean_charges_e": {"La": 1.03, "Y": 1.35, "Mg": -1.4, "C": -2.34}, "mean_basin_volumes_Å3": {"La": 28.5, "Y": 21.2, "Mg": 40.8, "C": 21.2}}, "ground_state": {"method": "r²SCAN", "program": "our DFT code", "energy_above_hull_meV_per_atom": 79, "magnetic_order": "ferromagnetic", "kind_of_order_is_decided_in_this_method": false}, "notes_on_the_results": {"notes": ["The remaining notes are on the crystal's structure and ground state.", "The magnetic order is undecided, since a rougher run with opposed spins, which are slight within the atomic spheres, ended near or below parallel spins and wasn't followed up. DFT often gives a metal weak moments that the real one lacks, so this one's may not be real."]}, "run_times": {"this_property": ["Our DFT code, r²SCAN single point with Bader charges (5 atoms, 686 k-points, spin-polarised): 47 s on 4 vCPUs (AMD EPYC)."]}}